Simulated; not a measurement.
{"formula": "Sr3Ga3Ge2SbO14", "space_group": "P321", "property": "second-order optical susceptibility", "method": {"name": "r²SCAN perturbation theory to third order, for the electrons at low frequency with the ions held", "program": "The DFT code, with our own scripts for the figures over directions", "known_error": "In our tests on 17 crystals with gaps over 1.5 eV in r²SCAN, a main entry was typically 15% from the one measured with infrared light and at worst 3 times it, in NaNO₂, and small entries were far rougher."}, "notes": ["The response has local fields but no excitons, and keeps r²SCAN's own gap, which is about 3.9 eV on its k-mesh, though a mesh can miss the band edges.", "d is half of χ⁽²⁾, in Voigt's notation with x along a and z along c. Symmetry, and Kleinman's at low frequency, gives the entries that aren't listed, and all change sign in the inverted crystal.", "A powder's d is Kurtz and Perry's root mean square over orientations, which ignores phase matching. The largest d is a size, without its sign.", "The values leave out spin–orbit coupling.", "The remaining notes are on the crystal's structure and ground state.", "The gap in r²SCAN is typically 20 to 30% too narrow, by our tests."], "structure": {"cell": {"a": 8.38, "c": 5.13}, "sites": [["Sr", "3e", 0.4284, 0, 0], ["Ga", "3f", 0.7548, 0, 0.5], ["Ge", "2d", "1/3", "2/3", 0.4715], ["Sb", "1a", 0, 0, 0], ["O", "2d", "1/3", "2/3", 0.8059], ["O", "6g", 0.0897, 0.2187, 0.769], ["O", "6g", 0.16, 0.6974, 0.3239]], "relaxed_in": "r²SCAN", "starting_structure": "a calculated one from the Materials Cloud three-dimensional crystals database, as copied in the data set Massive Atomic Diversity"}, "values": {"powder_d_pm_per_V": 0.83, "largest_d_with_pump_and_harmonic_polarised_alike_pm_per_V": 1.2, "light_polarised_for_that_d": "along a", "d_pm_per_V": {"d11": -1.2}, "refractive_indices_for_light_polarised": {"across c": 1.793, "along c": 1.819}, "miller_ratio_pm_per_V": 0.073}, "ground_state": {"method": "r²SCAN", "program": "dft", "energy_above_hull_meV_per_atom": 0, "magnetic_order": "none"}, "notes_on_the_results": {"notes": ["Miller's ratio is the powder's d over the cube of the mean linear susceptibility. The run bounds its own numerical error at 0.01 pm/V in an entry of d."]}, "run_times": {"this_property": ["r²SCAN DFPT Raman tensors and χ⁽²⁾ with their ground state (23 atoms, 12 k-points, 45-point k-mesh for the density and further k-points of its own for the field's response): 82 s on 16 vCPUs (AMD EPYC)."]}}